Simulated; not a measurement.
{"title": "A matched pair for the selective deposition of HfO₂: HfCpCl₃, with no inhibitor, on TiSi₂(001) and on SiO₂", "precursor": "HfCpCl₃ [trichloro(cyclopentadienyl)hafnium]", "series": ["Selective deposition: HfCpCl₃ [trichloro(cyclopentadienyl)hafnium], with no inhibitor, on two surfaces. The first is each member in turn, and the second is amorphous SiO₂ with 4.1 OH per nm²", "Selective deposition: each precursor, with no inhibitor, on two surfaces. The first is bare C54-TiSi₂(001), and the second is amorphous SiO₂ with 4.1 OH per nm²"], "method": "Plane-wave PAW DFT, on periodic slabs. Learned potentials quenched any glass and proposed the poses and paths, and r²SCAN+rVV10 refined the lowest, so it gives the structures, bond lengths and charges. The other functionals' energies are single points on those structures, with hybrids only where the slab has a gap. A lower pose or path may exist, and only a few sorts of first reaction were searched.", "known_errors": "Such calculations failed our test of whether they predict a measured selectivity. A kinetic rule, which we fixed beforehand, turned their energies into a call of growth on one surface, on the other, or with no selectivity. It was right for 22 of 50 published cases (44%), where always saying “no selectivity” is right for 25. Of the 25 selective cases it got 6 and had 3 backwards, and it called 9 of the other 25 selective. Where all the functionals agreed it was right for 19 of 38. On 24 further cases it got 11, as does that same guess. This tests the slabs, the energies and that rule together, and says nothing of any one energy's accuracy. The simpler comparisons of rates that are given here weren't tested themselves, and neither they nor the methods' agreement should be read as a forecast of whether or where a film grows. Each surface is one small, ideal patch, which is taken to stay as it is. A rate is that of the most reactive site that was found, however scarce, so a face with few such sites can seem as reactive as one with many. Steps, grain boundaries, dirt, later reactions, the precursor's decomposition in the gas and the growth of nuclei are left out, so a ratio of first steps' rates isn't a film's selectivity. This method's transition states missed our check against measurements: r²SCAN+rVV10 put 18 of 19, mostly of small molecules on silicon and metals, lower against the gas than experiments do, and was off by 0.38 eV on average (76% of their mean size, or 3.7 decades in a rate at 250 °C), and rev-vdW-DF2 by 0.30 eV (59%). A second check judged r²SCAN+rVV10's mean errors by pass marks that we fixed beforehand. Its measurements are mostly of small molecules, and its desorptions mostly of weakly bound ones, near 200 K. The 55 free-energy barriers to desorption from metals were 22% off, mostly too high, which passes, but is no better than guessing one value for all (rev-vdW-DF2 was 30% off, mostly too low, and misses). Without Au and Ag r²SCAN+rVV10's error is 32%, which would miss. The 31 on bare oxides and graphite were 18% off, which passes (rev-vdW-DF2 was 29% off, and misses). The 20 prefactors of desorption were 1.5 decades off, mostly too high, which only just passes, but is no better than guessing one value for all. The 16 free-energy barriers to a first reaction on metals were 26% off, mostly too low, which misses (rev-vdW-DF2 was 26% off, mostly too low, and misses). The 14 free-energy barriers to a layer's decomposition on metals were 51% off, mostly too high, which misses, and is no better than guessing one value for all (rev-vdW-DF2 was 50% off, and misses). The worst was four times too high, in a perfect layer that left its fragments no free site, and 3 more layers gave no value. The 10 chances that a precursor reacts at a collision were 4.2 decades off, too high in 8, which misses, and is no better than guessing one value for all (rev-vdW-DF2 was 4.0 decades off, too high in 8, and misses). About half of those references are our estimates from the dose that saturates a face, whereas the calculation is for its best site. The 12 chances that H₂ or CH₄ reacts at a collision with a metal were 1.6 decades off, too high in 12, which passes (rev-vdW-DF2 was 1.0 decades off, too high in 10, and passes). The 43 full layers' densities were 27% off, which misses. On metals the outcome was right for 42 of 43 molecules that react on heating, and 18 of 27 that leave whole, which misses. Another 5 of its slowest cases hadn't ended. No rate was checked for a precursor of Mo, Ru or Hf, on a native oxide, or for any precursor on a layer. The TiSi₂(001) slab isn't in its lowest form. The values here count from the slab as it was prepared, unless they say otherwise. We didn't test whether a state has taken a lower form. The SiO₂ slab isn't in its lowest form. The values here count from the slab as it was prepared, unless they say otherwise.", "definitions": "Energies are electronic ones, in eV, with no zero-point term. A binding energy, a top and a reaction energy count from the surface and the molecule apart, and are negative where they lie lower. A reaction's top is its highest saddle, or what stands in for one, and its products may lie higher still. Its barrier is that top above the whole molecule's bound state, as it's given. No barrier was searched between that state and the gas or a path's start, so the desorption barrier is taken as the binding's size. A reaction's values are those of the site where its path was followed, and its product may lie lower at another. A table of the fastest reaction's rates takes each method's own fastest at each temperature. A star marks what is bound to the surface, and ·H a molecule or ligand that has taken up a hydrogen.", "rates": {"about": "Rates are by transition-state theory, from each named method's energies on r²SCAN+rVV10's structures, with a value for each temperature. The spread is the range of the methods' logarithms. rev-vdW-DF2 and optB88-vdW are close kin, so their agreement shows little. Gases are ideal, with their translation, rigid rotation, symmetry number and spin. Calculated vibrations are r²SCAN+rVV10's harmonic ones, of the whole molecule and of the surface's light atoms that it engages. A small imaginary one counts as real, and any under 50 cm⁻¹ is raised to that. Estimated vibrations come from a rule of ours, which turns a gas's rigid motions into soft vibrations and is fitted to calculated ones, so their prefactors are only typical ones. On 919 calculated states, most of them outside that fit, it misses the free energy's thermal part by 12% on average (about 13-fold in a rate at 280 °C), and by far more with bulky ligands, so it's shifted to match a like calculated state where there is one. Every site is taken to cover 0.2 nm², to match the calculated one, to ignore its neighbours and to trap each molecule that strikes it while it's empty. Desorption follows from that by detailed balance. “At once” marks a constant over kT/h, about 10¹³ s⁻¹, where this theory fails and no spread is given. A reaction's rate is how fast an unreacted site is converted for good, if that were its only reaction. A product can fall back until its by-product leaves, or until a further step uses it up, which is assumed to take a second. Only the time that a site spends unreacted is counted, so a rate can exceed that step's. A reaction with no barrier, whose product lies below the bound molecule, is taken straight from the gas, with no wait as that molecule, so its rate is an upper limit. The rate includes the wait for a molecule, so it can't exceed the collisions, and methods that all reach that limit may still differ on the barrier. Tunnelling, other conformers and a weakly bound molecule's free gliding are left out, so the spread isn't the whole error. These are single steps on an ideal face, and not rates of growth.", "celsius": [150, 250, 350], "pressures_Pa": {"precursor": 10}}, "surfaces": {"TiSi₂(001)": {"is": "bare C54-TiSi₂(001)", "note": "This four-layer slab takes a slight (2×1) distortion, which is calculated and not a measured one.", "work_function_eV": {"r²SCAN+rVV10": 3.84}}, "SiO₂": {"is": "amorphous SiO₂ with 4.1 OH per nm²", "note": "This is one patch of 1.5 nm² of one glass, whose sites differ from each other and from other patches'. It has strained small rings, and hollows about 5 Å deep.", "slab's_band_edges_from_the_vacuum_eV": {"r²SCAN+rVV10": {"highest_filled": -8.15, "lowest_empty": -1.93}, "HSE06-D3(BJ)": {"highest_filled": -9.09, "lowest_empty": -1.75}}}}, "precursor_on_the_clean_surfaces": {"TiSi₂(001)": {"cell": "1.57 nm², 96 atoms before the gas, 3×3 k-points and 510 eV", "doubts": ["Some of these results are doubtful; see the notes after them."], "whole_molecule": {"held_by": "2 bonds between its Hf and the face's Si and 3 bonds between its Cl and the face's Ti", "shortest_distances_Å": {"its Hf to the face's Si": 2.69, "its Cl to the face's Ti": 2.38}, "its_most_stretched_bond": "Hf–Cl, by 18%", "bader_charge_of_the_bound_molecule_e": -0.57, "binding_energy_eV": {"r²SCAN+rVV10": -3.0, "rev-vdW-DF2": -2.72, "optB88-vdW": -2.86, "spread": "0.28 eV (9%)"}, "vibrations": "calculated", "desorption": {"log10_prefactor_per_second_at_250_C": 19.4, "log10_rate_constant_per_second": {"r²SCAN+rVV10": [-15.0, -8.4, -4.0], "rev-vdW-DF2": [-11.7, -5.8, -1.8], "optB88-vdW": [-13.3, -7.1, -2.8], "spread": [3.3, 2.6, 2.2]}}}, "fastest_reaction_by_r²SCAN+rVV10_at_250_C": {"equation": "HfCpCl₃ → Hf(C₅H₅)Cl₂* + Cl*", "doubts": ["Some of these results are doubtful; see the notes after them."], "sort": "scission of its Hf–Cl bond", "bader_charge_of_the_gas's_atoms_at_its_end_e": -0.75, "reaction_energy_eV": {"r²SCAN+rVV10": -3.28, "rev-vdW-DF2": -3.14, "optB88-vdW": -3.15, "spread": "0.14 eV (4%)"}, "vibrations": "calculated", "notes_on_the_results": {"doubts": ["No barrier was found on the path to its product, so its rate is an upper limit."]}}, "log10_rate_of_the_fastest_reaction_per_site_per_second": {"r²SCAN+rVV10": [4.1, 4.1, 4.1], "rev-vdW-DF2": [4.1, 4.1, 4.1], "optB88-vdW": [4.1, 4.1, 4.1], "spread": [0.0, 0.0, 0.0]}, "other_reactions": [{"equation": "HfCpCl₃ → HfCl₃* + C₅H₅* (one of its paths)", "doubts": ["Some of these results are doubtful; see the notes after them."], "r²SCAN+rVV10": {"top_eV": -2.46, "reaction_energy_eV": -2.99}, "notes_on_the_results": {"doubts": ["At 250 °C its product mostly falls back.", "One of its bonds parts where no saddle was located, so its saddle is that of another stage."]}}, {"equation": "HfCpCl₃ → HfCl₃* + C₅H₅* (one of its paths)", "doubts": ["Some of these results are doubtful; see the notes after them."], "r²SCAN+rVV10": {"top_eV": -2.34, "reaction_energy_eV": -3.14}, "notes_on_the_results": {"doubts": ["At 250 °C its product mostly falls back.", "Its saddle is that of one stage of the reaction, and wasn't joined to the reactants and the product, so a higher one may lie on the way.", "Bonds other than its own changed too, and the energies include that.", "On its path the molecule comes near its periodic image, so the values include that contact."]}}], "notes_on_the_results": {"doubts": ["The face has rearranged under the bound molecule, in that 3 of its Si–Si and 3 of its Ti–Si bonds parted. The binding includes that, and no barrier to it was searched for."]}}, "SiO₂": {"cell": "1.45 nm², 101 atoms before the gas, 1×1 k-points and 540 eV", "whole_molecule": {"held_by": "2 bonds between its Hf and the face's O and 3 hydrogen bonds between its Cl and the face's H", "shortest_distances_Å": {"its Hf to the face's O": 2.35, "its Cl to the face's H": 2.23}, "its_most_stretched_bond": "Hf–Cl, by 6%", "bader_charge_of_the_bound_molecule_e": -0.01, "binding_energy_eV": {"r²SCAN+rVV10": -1.14, "rev-vdW-DF2": -0.85, "optB88-vdW": -1.12, "HSE06-D3(BJ)": -1.18, "ωB97M-V": -1.29, "spread": "0.44 eV (39%)"}, "vibrations": "calculated", "desorption": {"log10_prefactor_per_second_at_250_C": 19.0, "log10_rate_constant_per_second": {"r²SCAN+rVV10": [6.9, 9.2, 10.8], "rev-vdW-DF2": [10.3, 12.0, "at once"], "optB88-vdW": [7.1, 9.4, 10.9], "HSE06-D3(BJ)": [6.4, 8.8, 10.5], "ωB97M-V": [5.1, 7.8, 9.6], "spread": [5.2, 4.2, null]}}}, "fastest_reaction_by_r²SCAN+rVV10_at_250_C": {"equation": "O–H* + HfCpCl₃ → O–Hf(C₅H₅)Cl₂* + HCl", "doubts": ["Some of these results are doubtful; see the notes after them."], "sort": "exchange of its Cl with the face's O–H", "lengths_at_its_top_Å": {"O–H, parting": 1.41, "H–Cl, forming": 1.41, "Hf–O, forming": 2.04}, "barrier_eV": {"r²SCAN+rVV10": 0.72, "rev-vdW-DF2": 0.53, "optB88-vdW": 0.58, "HSE06-D3(BJ)": 0.67, "ωB97M-V": 0.94, "spread": "0.41 eV (57%)"}, "top_eV": {"r²SCAN+rVV10": -0.41, "rev-vdW-DF2": -0.32, "optB88-vdW": -0.54, "HSE06-D3(BJ)": -0.5, "ωB97M-V": -0.35, "spread": "0.22 eV (54%)"}, "reaction_energy_with_the_by_product_in_the_gas_eV": {"r²SCAN+rVV10": -0.43, "rev-vdW-DF2": -0.41, "optB88-vdW": -0.58, "HSE06-D3(BJ)": -0.58, "ωB97M-V": -0.48, "spread": "0.17 eV (40%)"}, "desorption_barrier_of_the_by_product_eV": {"r²SCAN+rVV10": 0.35, "rev-vdW-DF2": 0.31, "optB88-vdW": 0.39, "HSE06-D3(BJ)": 0.37, "ωB97M-V": 0.34, "spread": "0.08 eV (23%)"}, "vibrations": "calculated", "log10_prefactor_per_second_at_250_C": 12.6, "notes_on_the_results": {"doubts": ["Another proposed path, which might be lower, came to nothing in DFT.", "A path with a saddle 0.38 eV lower was passed over, for its poorer product or its other stages."]}}, "log10_rate_of_the_fastest_reaction_per_site_per_second": {"r²SCAN+rVV10": [2.9, 1.9, 1.2], "rev-vdW-DF2": [1.9, 1.0, 0.5], "optB88-vdW": [4.0, 3.1, 2.3], "HSE06-D3(BJ)": [3.8, 2.7, 1.9], "ωB97M-V": [2.1, 1.3, 0.7], "spread": [2.1, 2.1, 1.8]}, "other_reactions": [{"equation": "O–H* + HfCpCl₃ → O–HfCl₃* + CpH", "r²SCAN+rVV10": {"top_eV": -0.02, "reaction_energy_with_the_by_product_in_the_gas_eV": -0.46}, "notes_on_the_results": {"doubts": ["A neighbouring proton served, and at the path's end its group hasn't got the reacting group's own in return."]}}]}}, "comparison": {"about": "These are calculated steps on ideal slabs, and no forecast of whether or where a film grows, even where the methods agree. A rule that we built on such steps called 22 of 50 published cases of selective deposition rightly (44%), where always saying “no selectivity” gets 25. What follows comes from the same states as the rates above. The precursor's uptake is how often an empty site gains it for at least a second. Where the bound molecule stays that long, every collision is assumed to count, less any that a calculated saddle before that state turns back. Otherwise it's the collisions times the chance of its likeliest reaction that leaves its central atom there. It has a range where a product can fall back or carry that atom off, or where the whole molecule, if it ignored its neighbours, would fill most sites but leaves within a second, as the further step that uses that state up takes a second or no time. Where r²SCAN+rVV10 has a by-product leave within that second, its calculated exit is the further step, and gives no range.", "log10_of_the_precursor's_uptake_on_TiSi₂(001)_over_that_on_SiO₂": {"r²SCAN+rVV10": [1.2, 2.2, 2.8], "rev-vdW-DF2": [2.3, 3.1, 3.6], "optB88-vdW": [0.2, 1.0, 1.8], "spread": [2.1, 2.1, 1.8]}, "at_250_C": "By r²SCAN+rVV10, on TiSi₂(001) the precursor binds by 3.0 eV and stays, and is assumed to be taken up at every collision, which is an upper limit, as any barrier on its way in is left out. On TiSi₂(001) the face has to rearrange to reach its bound state. On SiO₂ the precursor is taken up by reacting (O–H* + HfCpCl₃ → O–Hf(C₅H₅)Cl₂* + HCl), at about 10^2 s⁻¹. On SiO₂ that reaction may have an easier way than the one that is given, so the rate may be too low. Its calculated uptake is at least tenfold faster on TiSi₂(001) by all 3 methods. It's over 1 s⁻¹ on both by all 3 methods."}, "run_times": {"about": "Measured hours of all the calculations that this pair draws on, most of which other records share. A card is a GPU.", "programs": ["dft", "dft", "PET-MAD-S 1.6.0", "simple-dftd3 1.7"], "r²SCAN+rVV10": {"core_hours": 542.72, "card_hours": 0.1}, "rev-vdW-DF2": {"core_hours": 49.41}, "optB88-vdW": {"core_hours": 24.24}, "HSE06-D3(BJ)": {"core_hours": 12.48, "card_hours": 0.01}, "ωB97M-V": {"core_hours": 29.15, "card_hours": 0.02}, "searches, and other runs": {"core_hours": 160.07, "card_hours": 0.08}}}